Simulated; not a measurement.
{"formula": "Cr3Co13", "space_group": "Amm2", "property": "magnetocrystalline anisotropy and orbital moments", "method": {"name": "r²SCAN with spin–orbit coupling, in the projected form, by second variation, summed by tetrahedra, without the spins' canting", "program": "dft", "known_error": "On 20 ferromagnetic metals in our tests, given their measured structures and orders, it had the measured easy direction for 16 and the anisotropy constant within a factor of two for 10, but another order can reverse its sign. r²SCAN has no unique form for spins that can tilt. On 60 random magnets with small cells, in the DFT code but with smearing, older PAW data and coarser k-meshes, the spin–orbit part in its multicollinear form, which we trust less, differed from the projected form's by a median of 21%, and had the other sign for 6."}, "notes": ["The anisotropy is for 0 K, and includes the dipolar energy. We haven't tested the orbital moments against measurements.", "The remaining notes are on the crystal's structure and ground state.", "r²SCAN puts the magnetic metals Cr, Fe and Co too low in energy beside many of their compounds, so one that has been made can seem unstable, most of all where that element is among its competing phases.", "r²SCAN can give a metal moments that are too large, or that the real one lacks, and can choose the wrong order."], "caution": "Some of these results are doubtful; see the notes after them.", "structure": {"cell": {"a": 7, "b": 7.216, "c": 7.13}, "sites": [["Cr", "2a", 0, 0, 0], ["Cr", "4c", 0.2484, 0, 0.2427], ["Co", "2a", 0, 0, 0.4983], ["Co", "2b", 0.5, 0, -0.0087], ["Co", "2b", 0.5, 0, 0.4972], ["Co", "4c", 0.2571, 0, 0.7412], ["Co", "4d", 0, 0.258, 0.2469], ["Co", "4e", 0.5, 0.2478, 0.7431], ["Co", "8f", 0.2561, 0.2553, -0.0072]], "relaxed_in": "r²SCAN", "starting_structure": "a calculated one from the Alexandria database"}, "values": {"anisotropy_constant_MJ_per_m3": 0.028, "anisotropy_energy_meV_per_magnetic_atom": 0.0019, "easy_axis": "a", "hard_axis": "b", "direction_is_clear_of_the_k_point_error": false, "spin_magnetisation_T": 1.26, "orbital_moments_μB": {"spins along a": {"Cr1": -0.005, "Cr2": -0.003, "Co1": 0.068, "Co2": 0.074, "Co3": 0.077, "Co4": 0.085, "Co5": 0.068, "Co6": 0.074, "Co7": 0.074}, "spins along c": {"Cr1": -0.005, "Cr2": -0.004, "Co1": 0.074, "Co2": 0.072, "Co3": 0.074, "Co4": 0.083, "Co5": 0.076, "Co6": 0.073, "Co7": 0.072}}}, "ground_state": {"method": "r²SCAN", "program": "dft", "energy_above_hull_meV_per_atom": 132, "magnetic_order": "ferrimagnetic"}, "notes_on_the_results": {"notes": ["In the calculated order, spins are parallel out to 2.43 Å, and opposed in all of the Cr1–Cr2 pairs at 2.45 Å and in none of the Co3–Co7 pairs at 2.46 Å. An element's sites are numbered as they come in the structure. The real crystal's pattern can be another.", "Spin–orbit coupling is added to the collinear state by second variation. In r²SCAN the spin moments within atomic spheres are Cr1 2.55, Cr2 −2.63, Co1 1.82, Co2 1.80, Co3 1.85, Co4 2.01, Co5 1.78, Co6 1.78, Co7 1.78 μB. The magnetic atoms are taken to be those of Cr1, Cr2, Co1, Co2, Co3, Co4, Co5, Co6 and Co7.", "The easiest direction comes out as a. Spins along c cost 0.0019 meV per magnetic atom more, and along b, the hardest, 0.0059. The barrier between the first two is K = 0.0277 MJ/m³, to within about 0.0298 from the k-points and how they are summed. K is too near its error, so which direction is easier isn't settled.", "In meV per magnetic atom, the energy along c less that along a is made of −0.0053 from spin–orbit coupling in second variation with smearing, −0.0005 from removing the smearing and +0.0077 from the dipolar fields between the atoms (without a sample's shape). Half the change in each element's spin–orbit energy is Cr −0.0034, Co −0.0022. That splits what two elements cause together equally between them, and would add up to the first part if second order were exact.", "Orbital moments are means over a site's atoms, projected on orthogonalised (Löwdin) atomic orbitals, in second variation, and positive where parallel to the atom's spin.", "The anisotropy field 2|K|/M would be 0.055 T and the hardness 0.15, but no field, magnetic hardness or energy product is given as a value, since K's sign isn't settled.", "The dipolar part is summed over the spin density of the run without spin–orbit coupling. It leaves out each atom's field on itself, taking an atom to be all the points that lie nearest to it.", "In its projected form, r²SCAN sees the spin density only along the direction that is being tested, so a tilt of the spins away from that direction has no exchange field. Symmetry lets the spins cant when they lie along some of these directions. The projected form leaves out the energy of that canting, which can exceed the whole anisotropy, and reverse its sign.", "The finest k-mesh has 1,728 points. The directions' energies are summed on it by tetrahedra, which have no smearing but converge more slowly with the k-mesh. The density, the spin and orbital moments and the elements' shares have a Gaussian smearing of 0.1 eV. The PAW data and the cutoff, of 561 eV, are the defaults of the DFT code."]}, "run_times": {"this_property": ["r²SCAN single point (16 atoms, 216 k-points, spin-polarised): 2.0 min on 8 vCPUs (Intel Xeon).", "NumPy and SciPy, dipolar sum over the spin density: 14 s on 8 vCPUs (Intel Xeon).", "r²SCAN single point with force-theorem magnetic anisotropy, continued from the converged state (16 atoms, 216 k-points, 1,728-point k-mesh for the non-self-consistent bands, spin-polarised): 26 min on 8 vCPUs (Intel Xeon).", "Together these used 3.7 vCPU-hours."]}}